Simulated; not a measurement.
{"formula": "Hf2VAl3", "space_group": "P6_3/mmc", "property": "magnetic ground state among collinear orders", "method": {"name": "r²SCAN", "program": "dft", "known_error": "On metals of V to Ni other than oxides and halides in our tests, it told rightly whether a magnet has a net moment or is an antiferromagnet in 82 of 96, made strong magnets' net moments 14% too large on average, and gave moments to 13 of 22 that have no magnetic order. Its competing phases and elements may have used any of our builds. Put on one zero, their energies agreed within 0.13 meV per atom in nine of ten, but about one magnetic run in fifty ended in another state."}, "notes": ["The moments are spins alone, and a site's is that within a sphere whose radius is about 0.4 of its atom's shortest bond.", "The values with spin–orbit coupling rest on a further run, with no atom moved and the spins started along c. All the others leave it out.", "The polarisation is averaged over about 0.1 eV.", "Moments that are too large can reverse the polarisation's sign, as they do in iron.", "In our tests r²SCAN made most magnetic metals' net moments too large, a few by over half. A weak moment can be several times too large, and even a large one may not be real."], "caution": "Some of these results are doubtful; see the notes after them.", "structure": {"cell": {"a": 5.285, "c": 8.631}, "sites": [["Hf", "4f", "1/3", "2/3", 0.0554], ["V", "2a", 0, 0, 0], ["Al", "6h", 0.8311, 0.6622, 0.25]], "relaxed_in": "r²SCAN", "starting_structure": "a calculated one from the Alexandria database"}, "values": {"magnetic_order": "ferromagnetic", "kind_of_order_is_decided_in_this_method": true, "net_moment_μB_per_formula_unit": 2.05, "magnetisation_T": 0.23, "site_moments_μB": {"Hf": -0.18, "V": 2.05}, "spin_polarisation_at_fermi_level_percent": 56, "with_spin_orbit": {"sizes_of_spin_moments_μB": {"Hf": 0.18, "V": 2.04}, "net_spin_moment_μB_per_formula_unit": 2.05}, "without_it_on_the_same_k_points": {"sizes_of_spin_moments_μB": {"Hf": 0.18, "V": 2.05}, "net_spin_moment_μB_per_formula_unit": 2.05}, "list_of_orders": [{"order": "parallel spins", "energy_meV_per_magnetic_atom": 0}, {"order": "spins opposed in none of the V–V pairs at 4.32 Å and 1/3 at 5.28 Å", "energy_meV_per_magnetic_atom": 88}, {"order": "spins opposed in half of the V–V pairs at 4.32 Å and none at 5.28 Å", "energy_meV_per_magnetic_atom": 103}, {"order": "spins opposed in none of the V–V pairs at 4.32 Å and 2/3 at 5.28 Å", "energy_meV_per_magnetic_atom": 161}, {"order": "spins opposed in all of the V–V pairs at 4.32 Å and none at 5.28 Å", "energy_meV_per_magnetic_atom": 244}]}, "ground_state": {"method": "r²SCAN", "program": "dft", "energy_above_hull_meV_per_atom": 28}, "notes_on_the_results": {"notes": ["By their coarse meshes of k-points, the list's energies can be several meV off.", "The crystal lies 28 meV per atom above another structure of this formula, one from Alexandria in space group R-3m.", "This is the lowest state found from eight collinear starts. The list's distances and energies, per V, are from rougher runs with fewer k-points, on the structure relaxed from parallel spins. With the two compared states relaxed and with the full k-points, the best other state of short period (spins opposed in none of the pairs at 4.32 Å and 2/3 at 5.28 Å) lies 158 meV per V higher. An order that turns over less often, as with two layers up and two down, or unevenly, as with one spin in four, lies closer to parallel spins, at +88 meV per V in the rougher runs, but isn't counted as the best other state. At least one more order whose period is longer than the shortest in its direction lies closer too, and isn't counted either. The list leaves out further states, from +199 up."]}}